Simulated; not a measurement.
{"reaction": "[TiF(OH)(H₂O)₄]²⁺ + e⁻ ⇌ [TiF(OH)(H₂O)₄]⁺", "what": "Reduction of Ti(IV) with 1 × fluoride, at a net charge of +2, to Ti(III), with no proton", "ligand": {"name": "fluoride", "as_a_neutral_molecule": "HF", "SMILES_without_its_movable_protons,_and_with_its_donors_numbered": "[F-:1]"}, "about": "An equilibrium in water at 25 °C and infinite dilution, of the sort that decides what wet etches, cleans and polishes dissolve and keep in solution. A complex here has one central atom, and is given in its lowest form found, with whatever number of bound waters that has. Ions and ligands are crossed to fill series, so many of these species would really precipitate, polymerise or react further, or form too slowly to be seen, and none of that is considered.", "series": ["Reduction of M(IV) with 1 × fluoride, at a net charge of +2, to M(III), with no proton", "Reduction of Ti(IV) with 1 × L, at a net charge of +2, to Ti(III), with no proton", "Reduction of Ti(IV) with n × fluoride, at a net charge of +2, to Ti(III), with no proton", "Reduction of Ti(IV) with 1 × fluoride, at a net charge of q, to Ti(III), with no proton"], "method": {"solvent": "There are two models of the water, both inside a continuum. The fuller one gives each solute 12 explicit outer waters, beyond any that are bound to its centre. The other has no outer waters. The continuum has no hydrogen bonds, and hydrates small or highly charged ions too weakly, so without outer waters a reaction that neutralises charge is often too favourable by many powers of ten.", "structures": "The learned potential OrbMol-v2, with a cheap continuum and corrections from DFT, searched the number of bound waters, the donors, the protons' places, the shape and the conformation. The lowest forms were then relaxed in B3LYP-D4 by PySCF, in C-PCM water with SMD's radii, with def2-SVP on H to F, def2-TZVP on heavier atoms (less the main groups' f functions), and diffuse functions on N, chalcogens and halogens. They were ranked by their free energy in ωB97M-V, the main method, less 8 kJ/mol for each bound water, which is our estimate of its gain from outer waters. The lowest was given outer waters, as were any close second and any likely form with one or two more bound waters, which may last only among outer ones. The lowest of those was then taken, by that method and the potential's vibrations, or by DFT's own where those were in doubt. It's used in every method. The model with no outer waters uses the form from which that cluster was begun, which needn't be its own lowest. Except under its clusters, a species is described below as it is with no outer waters.", "outer_waters": "The learned potential searched about 250 arrangements of the outer waters on that form, and B3LYP-D4 relaxed the whole of the likeliest cluster in which the solute keeps its protons and ligands. Its vibrations are from one-sided differences of DFT's forces, less the potential's estimate of their anharmonic error. A solute X has the chemical potential of X(H₂O)₁₂, less that of (H₂O)₁₂ at a twelfth of the liquid's concentration. One minimum so stands for the liquid's many arrangements. Bound waters may come off as it relaxes, which leaves more than 12 outer ones, and those further ones are subtracted at water's own chemical potential. The solute's conformation isn't searched again among the waters, so it may keep an inner hydrogen bond that they would really open. A free ligand, or an ion with only water's ligands, usually has the mean of two or three independent searches. Any CCSD(T) value with outer waters is ωB97M-V's, plus what CCSD(T) changes in the reaction without them, in which each proton is for this counted as H₃O⁺ less H₂O. There is none if a species has another form among the waters.", "free_energies": "All methods share the terms for nuclear motion: a rigid rotor with B3LYP-D4's unscaled harmonic vibrations, from differences of its forces, with Grimme's free-rotor entropy for modes under about 100 cm⁻¹. Small imaginary wavenumbers, which waters' nearly free turns often give, count as real. The terms include the spin's multiplicity and the symmetry number, which for a complex and its clusters is that of its donors on the nearest ideal polyhedron, halved if it's chiral and its ligand isn't. A linear complex has the whole molecule's, if that is larger. Other forms, conformers and orbital degeneracy aren't counted. Solutes are at 1 mol/L, and water is the pure liquid.", "stand_ins": "So it searched again, with a closed-shell element standing in for the centre, for the outer waters of [TiF(OH)(H₂O)₄]²⁺, and for the outer waters of [TiF(OH)(H₂O)₄]⁺. DFT relaxed both results with the real element, and the second was taken if it was clearly lower or a new form.", "energies": "Final energies are single points by PySCF, in the def2-TZVPD basis with density fitting, in SMD's continuum of water at 25 °C, with SMD18's radii for Br and I and at least 2 Å for each metal. Elements past Kr have def2's scalar-relativistic core potentials, and there is no other relativity, no spin–orbit coupling and no counterpoise correction. The second continuum is C-PCM, with 1.2 times the van der Waals radii (1.32 Å for H, and at least 2.4 Å for metals) and no surface tensions. The values in a vacuum are on the same structures. There most ions with two or more negative charges don't bind their last electrons, which only the basis holds in. Open shells are unrestricted. Several fillings of the centre's open shell were tried where its levels lie close.", "water": "With outer waters, a water molecule's chemical potential is the step from (H₂O)₁₂ to (H₂O)₁₃, by the means of about 16 searches of each. Without them, it's that of one molecule in the continuum, at 55.34 mol/L.", "protons": "With outer waters, the proton's chemical potential is calculated, as the step from (H₂O)₁₂ to H⁺(H₂O)₁₂. Without them it isn't calculated: its hydration free energy is −1112.5 kJ/mol, which Tissandier and colleagues derived from measurements (as given by Kelly, Cramer and Truhlar, J. Phys. Chem. B 111, 408).", "electrons": "The electron is at the standard hydrogen electrode, with H₂ gas at 1 bar calculated in the same method.", "properties": "Charges, spins and Wiberg's bond orders are of ωB97M-V's orbitals in SMD, in intrinsic atomic orbitals that are built on the free atoms' Hartree–Fock orbitals. The frontier levels are that calculation's too, where the lowest empty one is often a diffuse state, and the dipole is about the centre of mass.", "tests": "Of 464 species that were searched again with twice the starts, 13 came out over 14 kJ/mol lower with outer waters, which is 2.5 powers of ten in a constant, and 13 as much higher. The largest fall was 25 kJ/mol. Of 925 searches of outer waters on ions that had several, 1 ended over 25 kJ/mol above their middle one, or the lower of two. Such a stray is left out, but wouldn't be noticed in a complex with a ligand, which nearly always has only one. In 189 reactions with no outer waters, ωB97M-V/def2-QZVPPD was 2.9 kJ/mol from the main method on average (4.2% of their free energies' mean size). In 189 reactions with no outer waters, ωB97M-V by Psi4 was 0.9 kJ/mol from the main method on average (1.3% of their free energies' mean size).", "runs": "The runs below include those on rival forms, whose warnings needn't apply to the forms that are used."}, "doubts": ["Some of these results are doubtful; see the notes after them."], "results": [{"model": "with 12 outer waters", "equation": "[TiF(OH)(H₂O)₄]²⁺ + e⁻ ⇌ [TiF(OH)(H₂O)₄]⁺", "known_error": "Against 76 potentials that were measured, or follow from measured constants, ωB97M-V's values with 12 outer waters were 0.20 V off on average (34% of their mean size), with a mean error of +0.12. The other methods' average misses were: PBE0-D3(BJ) 0.19, r²SCAN-D4 0.31, CCSD(T) 0.08 (on 12). Between like-charged cases that differ only in the ion or the ligand, the 104 changes were off by 35% of their measured mean size, and 96% of the 83 of 0.2 V or more had the right sign. Within one oxidation state, the 46 changes were off by 14% of their measured mean size, and 100% of the 35 of 0.2 V or more had the right sign. The check of ωB97M-V, whose marks were 0.3 V, 50% and 85%, was passed. For the 13 with this case's charges, the mean error was +0.08, with a standard deviation of 0.17. Too few have this ion or this ligand to give an error for those.", "scatter": "Independent searches of one solute's outer waters scatter by about 6 kJ/mol, which here is a standard deviation of about 0.08 in the value.", "standard potential against the hydrogen electrode, in V": {"ωB97M-V": 0.25, "PBE0-D3(BJ)": 0.11, "r²SCAN-D4": -0.39}, "agreement": "The 3 methods differ in sign, and span 0.64, or 256% of ωB97M-V's value. They share the structures and the model of the water, whose errors aren't in that spread."}, {"model": "with no outer waters", "equation": "[TiF(OH)(H₂O)₄]²⁺ + e⁻ ⇌ [TiF(OH)(H₂O)₄]⁺", "known_error": "Against 76 potentials that were measured, or follow from measured constants, ωB97M-V's values with no outer waters were 0.47 V off on average (83% of their mean size), with a mean error of +0.43. The other methods' average misses were: PBE0-D3(BJ) 0.36, r²SCAN-D4 0.27, LC-ωPBE-D3(BJ) 0.44, CCSD(T) 0.29 (on 12). Between like-charged cases that differ only in the ion or the ligand, the 104 changes were off by 29% of their measured mean size, and 99% of the 83 of 0.2 V or more had the right sign. Within one oxidation state, the 46 changes were off by 18% of their measured mean size, and 100% of the 35 of 0.2 V or more had the right sign. The check of ωB97M-V, whose marks were 0.3 V, 50% and 85%, was missed. For the 13 with this case's charges, the mean error was +0.54, with a standard deviation of 0.17. Too few have this ion or this ligand to give an error for those.", "standard potential against the hydrogen electrode, in V": {"ωB97M-V": 0.69, "PBE0-D3(BJ)": 0.39, "r²SCAN-D4": -0.06, "LC-ωPBE-D3(BJ)": 0.6}, "agreement": "The 4 methods differ in sign, and span 0.75, or 109% of ωB97M-V's value. They share the structures and the model of the water, whose errors aren't in that spread.", "in_another_continuum": {"ωB97M-V in C-PCM": 1.04}}], "free_energy's_parts_kJ_per_mol, with H₂ as the reductant": {"ωB97M-V energy in a vacuum": 399.9, "ωB97M-V SMD solvation": 673.0, "the protons' cited hydration": -1112.5, "B3LYP-D4 nuclear motion, with spin and symmetry": -27.1, "total with no outer waters": -66.7, "ωB97M-V change to the model with outer waters": 42.8, "total with 12 outer waters": -23.9}, "species": [{"species": "[TiF(OH)(H₂O)₄]²⁺", "spin": "singlet", "coordination_number": 6, "shape": "octahedral", "opposite_each_other": ["F and H₂O", "H₂O and H₂O", "H₂O and OH"], "bonds_to_the_centre": [{"donor": "F", "B3LYP-D4_lengths_Å": [1.78], "ωB97M-V_bond_orders": [0.89]}, {"donor": "OH", "B3LYP-D4_lengths_Å": [1.745], "ωB97M-V_bond_orders": [1.31]}, {"donor": "H₂O", "B3LYP-D4_lengths_Å": [2.038, 2.038, 2.104, 2.126], "ωB97M-V_bond_orders": [0.45, 0.45, 0.34, 0.34]}], "ωB97M-V_charges_e": {"Ti": 1.6, "F": -0.44, "H₂O, on average": 0.25, "OH": -0.15}, "most_positive_proton": {"on": "O", "ωB97M-V_charge_e": 0.463, "B3LYP-D4_bond_length_Å": 0.974}, "ωB97M-V_levels_eV": {"highest filled": -12.784, "lowest empty": -1.007}, "ωB97M-V_dipole_D": 13.27, "ωB97M-V_SMD_solvation_energy_kJ_per_mol": -1003.4, "B3LYP-D4_zero_point_energy_kJ_per_mol": 298.7, "symmetry_number": 1, "searched": {"relaxations by the learned potential": 264, "constitutions ranked by DFT": 13, "forms that DFT began to relax": 6}, "other_forms": [{"form": "[TiF(OH)(H₂O)₅]²⁺", "spin": "singlet", "shape": "pentagonal bipyramidal", "donors": {"F": 1, "H₂O": 5, "OH": 1}, "free_energy_above_it_with_no_outer_waters_kJ_per_mol": {"ωB97M-V": 31.4, "PBE0-D3(BJ)": 35.1, "r²SCAN-D4": 24.5, "LC-ωPBE-D3(BJ)": 39.7}}], "B3LYP-D4_harmonic_wavenumbers_cm⁻¹": "67i 39i 115 125 143 181 189 195 206 209 223 228 248 262 274 315 320 345 372 379 406 458 469 591 650 669 679 682 799 1565 1573 1577 1590 3703 3705 3722 3731 3750 3784 3785 3796 3818", "B3LYP-D4_atoms_Å": "Ti 0.000 0.000 0.000; F -1.608 -0.372 -0.667; O -0.406 -0.713 1.866; O 0.460 -1.991 -0.501; O 0.828 0.496 -1.795; O -0.168 1.666 0.489; O 2.020 -0.079 0.657; H 1.251 1.362 -1.937; H 2.731 -0.189 0.001; H -0.137 -2.591 -0.978; H 2.252 -0.634 1.421; H -0.303 -0.153 2.656; H 0.343 2.395 0.884; H -0.215 -1.635 2.116; H 1.330 -2.419 -0.425; H 1.281 -0.162 -2.353", "forms_compared_with_outer_waters": {"about": "Each is from its own search, and as DFT left it. Their free energies are by ωB97M-V and the learned potential's vibrations, and are unsure by about 10 kJ/mol. ", "forms": [{"form": "[TiF(OH)(H₂O)₄]²⁺", "spin": "singlet", "shape": "octahedral", "donors": {"F": 1, "H₂O": 4, "OH": 1}, "free_energy_kJ_per_mol": 0}, {"form": "[TiF(OH)(H₂O)₅]²⁺", "spin": "singlet", "shape": "pentagonal bipyramidal", "donors": {"F": 1, "H₂O": 5, "OH": 1}, "free_energy_kJ_per_mol": 26}]}, "its_clusters_with_outer_waters": [{"hydrogen_bonds_given_to_the_outer_waters": 9, "hydrogen_bonds_taken_from_them": 1, "ωB97M-V_charge_on_them_e": 0.84, "B3LYP-D4_bonds_to_the_centre_Å": {"F": [1.814], "OH": [1.746], "H₂O": [1.991, 2.038, 2.082, 2.224]}, "ωB97M-V_chemical_potential_less_that_with_no_outer_waters_kJ_per_mol": -73.7}], "the_first_cluster's_B3LYP-D4_atoms_Å": "Ti 0.000 0.000 0.000; F -1.186 -0.389 -1.315; O -0.829 -1.230 1.329; O 1.049 -1.806 -0.765; O 1.267 0.982 -1.259; O -0.658 1.495 0.615; O 1.570 0.047 1.368; H 1.745 1.794 -0.917; H 2.482 0.397 1.178; H 1.629 -1.587 -1.538; H 1.663 -0.672 2.051; H -0.965 -0.891 2.269; H -0.210 2.294 1.069; H -0.658 -2.233 1.372; H 1.666 -2.260 -0.129; H 1.929 0.438 -1.785; O 4.652 -1.329 -0.471; H 4.122 -2.001 0.024; H 5.547 -1.693 -0.550; O 2.869 -2.973 0.833; H 2.610 -2.718 1.753; H 2.944 -3.939 0.823; O 0.614 3.513 1.583; H 0.910 3.388 2.499; H 1.427 3.424 1.028; O 3.441 -0.818 -5.114; H 3.723 -1.695 -5.420; H 4.164 -0.226 -5.374; O -1.155 -0.285 3.748; H -0.304 0.053 4.072; H -1.414 -0.960 4.396; O 4.061 0.922 0.901; H 4.418 0.144 0.399; H 4.600 0.999 1.703; O 2.645 2.960 -0.173; H 3.109 3.610 -0.723; H 3.333 2.354 0.198; O 3.589 -1.182 5.170; H 4.501 -1.487 5.040; H 3.665 -0.218 5.258; O -0.616 -3.987 -1.263; H -0.017 -3.207 -1.271; H -0.128 -4.689 -1.720; O -0.472 -3.793 1.451; H 0.450 -3.968 1.697; H -0.532 -4.037 0.493; O 1.946 -1.908 3.142; H 2.538 -1.651 3.896; H 1.141 -2.278 3.536; O 2.846 -0.725 -2.451; H 3.640 -0.932 -1.906; H 3.100 -0.770 -3.406"}, {"species": "[TiF(OH)(H₂O)₄]⁺", "spin": "doublet", "spins_tried": ["doublet"], "ωB97M-V_⟨S²⟩": 0.752, "coordination_number": 6, "shape": "octahedral", "opposite_each_other": ["F and OH", "H₂O and H₂O", "H₂O and H₂O"], "bonds_to_the_centre": [{"donor": "F", "B3LYP-D4_lengths_Å": [1.879], "ωB97M-V_bond_orders": [0.63]}, {"donor": "OH", "B3LYP-D4_lengths_Å": [1.859], "ωB97M-V_bond_orders": [0.9]}, {"donor": "H₂O", "B3LYP-D4_lengths_Å": [2.139, 2.2, 2.205, 2.229], "ωB97M-V_bond_orders": [0.33, 0.28, 0.28, 0.27]}], "ωB97M-V_charges_e": {"Ti": 1.41, "F": -0.61, "H₂O, on average": 0.16, "OH": -0.45}, "ωB97M-V_spin_on_the_centre": 0.99, "most_positive_proton": {"on": "O", "ωB97M-V_charge_e": 0.44, "B3LYP-D4_bond_length_Å": 0.971}, "ωB97M-V_levels_eV": {"highest filled": -8.423, "lowest empty": 0.434}, "ωB97M-V_dipole_D": 5.19, "ωB97M-V_SMD_solvation_energy_kJ_per_mol": -330.4, "B3LYP-D4_zero_point_energy_kJ_per_mol": 291.9, "symmetry_number": 4, "searched": {"relaxations by the learned potential": 132, "constitutions ranked by DFT": 6, "forms that DFT began to relax": 6}, "B3LYP-D4_harmonic_wavenumbers_cm⁻¹": "76i 41i 91 102 108 111 123 141 147 166 171 178 179 247 255 273 282 307 320 365 401 416 425 522 560 568 578 582 645 1571 1574 1576 1579 3744 3746 3747 3753 3818 3819 3822 3827 3852", "B3LYP-D4_atoms_Å": "Ti 0.000 0.000 0.000; F 0.101 1.504 -1.121; O 0.355 1.374 1.688; O -0.139 -1.234 -1.816; O -0.400 -1.420 1.131; O 2.113 -0.328 -0.056; O -2.181 0.463 0.005; H 0.033 2.284 1.578; H 0.002 1.074 2.542; H -0.523 -0.806 -2.600; H -0.623 -2.071 -1.714; H -1.156 -1.812 1.588; H 2.472 -1.113 -0.501; H 2.653 -0.185 0.738; H -2.512 0.942 -0.771; H -2.770 -0.302 0.111", "its_clusters_with_outer_waters": [{"hydrogen_bonds_given_to_the_outer_waters": 9, "hydrogen_bonds_taken_from_them": 4, "ωB97M-V_charge_on_them_e": 0.37, "B3LYP-D4_bonds_to_the_centre_Å": {"F": [1.895], "OH": [1.95], "H₂O": [2.104, 2.138, 2.183, 2.237]}, "ωB97M-V_chemical_potential_less_that_with_no_outer_waters_kJ_per_mol": -37.9}], "the_first_cluster's_B3LYP-D4_atoms_Å": "Ti 0.000 0.000 0.000; F 0.444 1.435 -1.156; O 0.324 1.325 1.646; O -0.207 -1.132 -1.855; O -0.692 -1.478 1.066; O 1.975 -0.654 0.318; O -2.152 0.597 -0.123; H -0.520 1.583 2.100; H 0.962 0.986 2.315; H -0.648 -0.594 -2.567; H -0.727 -1.970 -1.795; H -1.643 -1.681 1.012; H 2.250 -1.558 -0.011; H 2.262 -0.573 1.257; H -2.408 1.203 -0.867; H -2.723 -0.209 -0.199; O 2.140 -0.163 3.020; H 1.453 -0.740 3.435; H 2.811 0.014 3.696; O 0.149 -3.933 0.404; H -0.118 -3.035 0.750; H 0.066 -4.549 1.148; O -1.680 -3.424 -1.547; H -1.812 -4.061 -2.265; H -1.078 -3.854 -0.892; O -3.351 -1.815 -0.075; H -2.923 -2.465 -0.680; H -4.292 -2.041 -0.043; O -2.663 2.299 -2.152; H -3.536 2.697 -2.282; H -2.063 3.020 -1.815; O -1.391 0.413 -3.729; H -1.906 1.102 -3.247; H -2.039 -0.054 -4.277; O -2.268 0.019 4.452; H -3.053 -0.549 4.497; H -1.522 -0.590 4.230; O 2.587 -3.111 -0.492; H 2.608 -3.191 -1.458; H 1.742 -3.542 -0.211; O -0.117 -1.533 3.662; H -0.099 -2.451 3.970; H -0.335 -1.575 2.685; O -2.211 1.820 2.399; H -2.330 1.173 3.139; H -2.409 1.339 1.567; O -0.776 3.874 -1.067; H -1.041 4.052 -0.133; H -0.219 3.068 -1.027; O -1.545 4.376 1.561; H -1.843 3.524 1.950; H -2.319 4.958 1.603"}], "notes_on_the_results": {"doubts": ["[TiF(OH)(H₂O)₄]²⁺: In a cluster with outer waters: It has an imaginary wavenumber of 110i cm⁻¹, which was counted as real, so it may not be a minimum."]}, "run_times": ["a search by a learned potential (OrbMol-v2, with a cheap continuum), with single points by B3LYP-D4 in C-PCM water in PySCF, 2 runs (3 to 22 atoms): 18 to 210 s each on 8 vCPUs (AMD EPYC).", "relaxation of the likeliest forms by B3LYP-D4 in C-PCM water, in PySCF, 2 runs (19 atoms): 369 to 966 s each on 8 vCPUs (AMD EPYC, Intel Xeon).", "a search by a learned potential (OrbMol-v2, with a cheap continuum), with single points and forces by B3LYP-D4 in C-PCM water in PySCF, 2 runs (19 to 22 atoms): 202 to 207 s each on 8 vCPUs (AMD EPYC, Intel Xeon).", "relaxation of the likeliest forms by B3LYP-D4 in C-PCM water, in PySCF (3 atoms): 17 s on 4 vCPUs (AMD EPYC).", "vibrations by B3LYP-D4 in C-PCM water, in PySCF, 2 runs (2 to 3 atoms): 5 to 7 s each on 4 vCPUs (AMD EPYC).", "def2-TZVPD single points in PySCF, in four functionals in SMD water, and in ωB97M-V also in C-PCM and a vacuum, 9 runs (2 to 19 atoms): 5 to 498 s each on 4 vCPUs (AMD EPYC).", "vibrations by B3LYP-D4 in C-PCM water, in PySCF, 3 runs (16 to 19 atoms): 134 to 278 s each on 16 vCPUs (AMD EPYC, Intel Xeon).", "a search for forms with more bound waters by a learned potential (OrbMol-v2, with a cheap continuum), with single points by B3LYP-D4 in C-PCM water in PySCF (19 atoms): 40 s on 8 vCPUs (AMD EPYC).", "a search of outer waters by a learned potential (OrbMol-v2, with a cheap continuum), 3 runs (52 to 55 atoms): 669 to 1,089 s each on 32 vCPUs (AMD EPYC, Intel Xeon).", "relaxation with outer waters by B3LYP-D4 in C-PCM water, in PySCF, 6 runs (52 to 55 atoms): 620 to 2,167 s each on 16 vCPUs (AMD EPYC, Intel Xeon).", "a search of outer waters by a learned potential (OrbMol-v2, with a cheap continuum), with a closed-shell stand-in for the centre, 3 runs (52 to 55 atoms): 905 to 1,729 s each on 32 vCPUs (AMD EPYC, Intel Xeon).", "def2-TZVPD single points in PySCF, in three functionals in SMD water, 3 runs (52 to 55 atoms): 1,249 to 1,326 s each on 16 vCPUs (AMD EPYC).", "vibrations with outer waters by B3LYP-D4 in C-PCM water, in PySCF, 5 runs (52 atoms): 1,321 to 1,941 s each on 32 vCPUs (AMD EPYC, Intel Xeon).", "relaxation by B3LYP-D4 in C-PCM water, in PySCF (2 atoms): 17 s on 4 vCPUs (AMD EPYC)."]}